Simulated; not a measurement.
{"formula": "Fe6GaGe", "space_group": "P4/mmm", "property": "electric field gradients and quadrupole couplings", "method": {"name": "r²SCAN", "program": "dft", "known_error": "In our tests on 74 crystals, none a known magnet or with a U, 83 quadrupole couplings lay typically 10% from the measured ones, but small ones can be far off, and in four salts with nearly degenerate d orbitals Fe's Mössbauer splittings were mostly 1.6 to 3 times too large."}, "notes": ["The gradients are for atoms at rest. Vzz is the tensor's principal value of largest size. A coupling is the size of eQVzz/h, for the isotope's tabulated quadrupole moment Q (Stone, IAEA, INDC(NDS)-0833, 2021). A site's number counts its element's sites in the structure's order.", "The gradients are those of the magnetic state, whose order, uneven filling of the orbitals or slight distortion can give a site a gradient or an asymmetry that the structure's symmetry forbids. Where it makes a site's atoms differ, the largest is given. An NQR line leaves out the hyperfine field of that order, which would split it.", "The remaining notes are on the crystal's structure and ground state.", "r²SCAN puts the magnetic metals Cr, Fe and Co too low in energy beside many of their compounds, so one that has been made can seem unstable, most of all where that element is among its competing phases.", "r²SCAN can give a metal moments that are too large, or that the real one lacks, and can choose the wrong order."], "caution": "Some of these results are doubtful; see the notes after them.", "values": {"sites": {"Fe1": {"Vzz_1e21_V_per_m2": -0.02}, "Fe2": {"Vzz_1e21_V_per_m2": 2.1, "asymmetry": 0.0}, "Fe3": {"Vzz_1e21_V_per_m2": -1.23, "asymmetry": 0.62}, "Ga": {"Vzz_1e21_V_per_m2": -1.41, "asymmetry": 0.0, "Vzz_axis": "along c (towards a neighbouring Fe)", "isotope": "69Ga", "quadrupole_coupling_size_MHz": 5.84, "highest_NQR_line_MHz": 2.92}, "Ge": {"Vzz_1e21_V_per_m2": -1.11, "asymmetry": 0.0, "isotope": "73Ge", "quadrupole_coupling_size_MHz": 5.25, "highest_NQR_line_MHz": 0.875}}}, "structure": {"cell": {"a": 4.249, "c": 5.363}, "sites": [["Fe", "1a", 0, 0, 0], ["Fe", "1d", 0.5, 0.5, 0.5], ["Fe", "4i", 0, 0.5, 0.2471], ["Ga", "1b", 0, 0, 0.5], ["Ge", "1c", 0.5, 0.5, 0]], "relaxed_in": "r²SCAN", "starting_structure": "a calculated one from the Open Quantum Materials Database"}, "ground_state": {"method": "r²SCAN", "program": "dft", "energy_above_hull_meV_per_atom": 49, "magnetic_order": "ferromagnetic"}, "notes_on_the_results": {"notes": ["By Löwdin's projections, Ga's p orbital along the axis of Vzz holds 1.00 electrons, and the two across it 1.00 each on average. These counts move charge from anions to cations, so they compare only between sites with like neighbours, and to about 0.03 electron. In our tests an imbalance of under 0.2 electron followed the gradient poorly.", "At Fe1, Fe2, Fe3 and Ge, a coarser mesh of k-points may change the gradient by up to a quarter, or by 0.04 × 10²¹ V/m² where it is small.", "At Fe1 the asymmetry comes out as 0.00. Only Vzz is given as a value, and it shows only that the gradient is near zero, since in a metal so small a one may be mostly the k-mesh's noise.", "The remaining notes are on the crystal's structure and ground state.", "The crystal lies 49 meV per atom above another structure of this formula, one built by analogy with a form of Ni₆AlGe, in space group P4/mmm too but with its atoms arranged differently."]}, "run_times": {"this_property": ["r²SCAN single point with electric field gradients, 2 runs (8 atoms, spin-polarised): 31 s (1,936 k-points) and 63 s (3,920 k-points) on 16 vCPUs (AMD EPYC).", "r²SCAN single point (8 atoms, 864 k-points, spin-polarised): 71 s on 4 vCPUs (AMD EPYC).", "Together these used 30 vCPU-minutes."]}}